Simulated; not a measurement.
{"formula": "Pt2AuZn5", "space_group": "I4/mmm", "property": "electric field gradients and quadrupole couplings", "method": {"name": "r²SCAN", "program": "dft", "known_error": "These runs use's own PAW data, which differ from the ground state's."}, "notes": ["The gradients are for atoms at rest. Vzz is the tensor's principal value of largest size. A coupling is the size of eQVzz/h, for the isotope's tabulated quadrupole moment Q (Stone, IAEA, INDC(NDS)-0833, 2021). A site's number counts its element's sites in the structure's order.", "Spin–orbit coupling is left out, which can move the gradients at and beside Pt and Au. In our tests it moved some heavy elements' by next to nothing, and Bi's in Bi₂Se₃ by over half.", "We haven't compared a gradient at Pt with measurement, so the known error doesn't cover it."], "caution": "Some of these results are doubtful; see the notes after them.", "structure": {"cell": {"a": 4.557, "c": 11.268}, "sites": [["Pt", "4e", 0, 0, 0.2618], ["Au", "2a", 0, 0, 0], ["Zn", "2b", 0, 0, 0.5], ["Zn", "8g", 0, 0.5, 0.1287]], "relaxed_in": "r²SCAN", "starting_structure": "a calculated one from the Alexandria database"}, "values": {"sites": {"Pt": {"Vzz_1e21_V_per_m2": -3.29, "asymmetry": 0.0}, "Au": {"Vzz_1e21_V_per_m2": -10.5, "asymmetry": 0.0, "Vzz_axis": "along c (towards a neighbouring Pt)", "isotope": "197Au", "quadrupole_coupling_size_MHz": 139, "highest_NQR_line_MHz": 69.4}, "Zn1": {"Vzz_1e21_V_per_m2": -7.68, "asymmetry": 0.0, "isotope": "67Zn", "quadrupole_coupling_size_MHz": 22.7, "highest_NQR_line_MHz": 6.8}, "Zn2": {"Vzz_1e21_V_per_m2": -1.2, "asymmetry": 0.55, "isotope": "67Zn", "quadrupole_coupling_size_MHz": 3.55, "highest_NQR_line_MHz": 1.01}}}, "ground_state": {"method": "r²SCAN", "program": "dft", "energy_above_hull_meV_per_atom": 82, "magnetic_order": "none"}, "notes_on_the_results": {"notes": ["By Löwdin's projections in the DFT code, Au's d orbitals hold 9.76 electrons, and dxy + dx²−y² − (dxz + dyz)/2 − dz² is 0.00, with z along the axis of Vzz. These counts move charge from anions to cations, so they compare only between sites with like neighbours, and to about 0.03 electron. A positive imbalance makes Vzz more positive, but uneven p orbitals, which aren't counted, often outweigh it.", "The gradient at Pt is what is left of large parts that cancel.", "The gradient at Au is less sure than the known error says. Those of linear gold(I) were 11 to 38% too small, and those of square-planar gold(III) up to 1.9 mm/s off, most of all where the measured one is near zero.", "At Pt, Zn1 and Zn2, a coarser mesh of k-points may change the gradient by up to a quarter, or by 0.04 × 10²¹ V/m² where it is small."]}, "run_times": {"this_property": ["r²SCAN single point with electric field gradients (8 atoms, 3,888 k-points): 72 s on 4 vCPUs (Intel Xeon).", "r²SCAN single point with electric field gradients on a coarser k-mesh as a check (8 atoms, 1,600 k-points): 51 s on 4 vCPUs (Intel Xeon).", "r²SCAN single point (8 atoms, 864 k-points): 25 s on 4 vCPUs (AMD EPYC).", "Together these used 9.9 vCPU-minutes."]}}